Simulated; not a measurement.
{"formula": "HfZr2NiAu2Al3", "space_group": "Amm2", "property": "Bader charges", "method": {"name": "r²SCAN, with Bader's analysis of the density", "program": "our DFT code", "known_error": "In our tests on over 100 crystals, our DFT code's and VASP's mean charges of an element differed by 0.01 e in the median, and by about 0.3 e at most, in perchlorates, where our DFT code's match a calculation with all the electrons."}, "notes": ["Sites are numbered by element in the order of the structure's list, and are given only where an element's atoms differ by 0.05 e or more.", "A Bader charge is not an oxidation state: in a salt it's usually smaller, and in an alloy it also counts how the atoms share the space.", "Our own script averages the atoms' charges, and gives any maximum of the density on a bond between two like atoms of a non-metal or metalloid to those atoms.", "Electrons between the atoms, as in an electride, count as an atom's unless the density has a maximum there.", "The values leave out spin–orbit coupling."], "values": {"mean_charges_e": {"Hf": 1.68, "Zr": 1.63, "Ni": -2.93, "Au": -2.88, "Al": 1.25}, "charges_of_unlike_sites_e": {"Al1": 1.21, "Al2": 1.27}, "mean_basin_volumes_Å3": {"Hf": 14.4, "Zr": 14.4, "Ni": 24.9, "Au": 29.7, "Al": 10.0}}, "structure": {"cell": {"a": 4.029, "b": 11.584, "c": 6.756}, "sites": [["Hf", "2a", 0, 0, 0], ["Zr", "4d", 0, 0.2004, 0.4016], ["Ni", "2a", 0, 0, 0.6068], ["Au", "4e", 0.5, 0.1646, 0.1008], ["Al", "2b", 0.5, 0, 0.3669], ["Al", "4e", 0.5, 0.1187, 0.7199]], "relaxed_in": "r²SCAN", "starting_structure": "a calculated one from the Open Quantum Materials Database"}, "ground_state": {"method": "r²SCAN", "program": "our DFT code", "energy_above_hull_meV_per_atom": 0, "magnetic_order": "none"}, "run_times": {"this_property": ["Our DFT code, r²SCAN single point with Bader charges (9 atoms, 540 k-points): 64 s on 4 vCPUs (AMD EPYC)."]}}